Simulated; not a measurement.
{"series": "XPS lines: the dangling bonds of one stack, in a stack of Si₃N₄ on the polar faces of GaN", "what_changes": "its site. The atom with the hole differs too, as each member says", "about": "These values are gathered from the members' own records, and the series may have further members that aren't given here. A pair of members is compared in the methods that have both. The methods disagree on it if two put it in opposite orders, each by more than any stated margin, and it's otherwise too close to tell if one is within that margin. Signs are counted likewise. A percentage is null where the mean size is within the margin. Agreement between methods doesn't show that they're right.", "quantities": [{"quantity": "the change that the defect makes in an atom's Ga 2p binding energy, in eV, with the defect in charge −1", "methods_and_checks": ["XPS binding energies by ΔSCF in VASP 6.6.1, with plane waves to 420 eV and PAW potentials, in the screened hybrid HSE06, the meta-GGA r²SCAN and the GGA PBEsol, each self-consistent. A binding energy is the total energy with one core electron taken from one atom, less the ground state's, with the atoms held. The valence electrons relax about the hole. The hole is spherical and has no spin, and the other core electrons are frozen, so there are no multiplets, spin–orbit splittings, satellites or widths. The structures were relaxed beforehand in our DFT code's HSE06. The runs have the one k-point (¼, ¼, ¼). The electron leaves the cell, and the hole's periodic images are removed by this study's own solution of Komsa and Pasquarello's model, with the layers' calculated optical permittivities. That leaves a lone hole at its nearest interface, with the thick layer on each side going on for ever, and with any layer of under 8.5 Å between them as it is. No layer has free carriers. The defect has the lowest form that a search found near its site, from starts that were built by rule or proposed by learned potentials. It's named as it was built, and its bonds show what it became. Only a few of the added and near atoms have a hole. Most near ones were picked for a bond to an added atom or for the largest change of their potential in our DFT code, so they aren't typical. Each charge has the spin that a search for lower electronic states found in our DFT code, and keeps it with the hole. Of the charges that stayed at the defect, those given are up to three that HSE06 has lowest as the Fermi level crosses the gap of GaN, with the one at its top, and the neutral one of a bare O vacancy. None under −4 was tried, and those over +4 only for some impurities and added protons. The defect's own images are removed by that model too, with static permittivities, and its cell is lined up with the clean stack at the far atoms. Each binding energy is calculated as a difference from the same line in a gas. A shift uses no measured value. The valence edge of GaN is its bulk's, at the layer's middle in the clean stack, in each functional's own bands, and a crystal's includes spin–orbit coupling. Its distance from this cell's last filled level is our DFT code's, with r²SCAN's for PBEsol. A measurement from the Fermi level is higher by that level's height over the edge. Against measurements, this study's HSE06 values (r²SCAN's at metals) were off on average by 0.32 eV (28.4%) in 55 shifts of atoms at interfaces or defects (with the right sign in 50 of the 51 of 0.3 eV or more), 0.33 eV (12.1%) in 16 shifts between layers (with the right sign in 16 of the 16 of 0.3 eV or more) and 0.42 eV (42% of a typical shift of 1 eV) in 38 lines counted from another element's or from a metal's Fermi level. Our marks are 25% with nine right signs in ten for each of the first two groups, and 0.5 eV for the third. By those, the first misses. Without GeO₂'s values, whose miss led us to change Ge's PAW file, the first group was 0.29 eV (26.6%) off, and the first misses. 49 more measured values have no calculated one. A measured peak's assignment to a bonding is itself often inferred, and some were measured on another shell, as Ga's and Ge's 3d. Of the shifts in the first two groups, Ga's 6 were 0.39 eV (55%) off, too small. As a test of the frozen core, HSE06's shifts between gas molecules were set against all-electron ΔSCF in PySCF: Ga 2p was, on average over 2 shifts, 0.08 eV (5%) too large. Each value is one atom's, in one small model, and atoms of one bonding differ by a few tenths of an eV in a glass. The core is frozen but for the hole."], "members": [{"member": "a dangling bond on Ga, backed by three N (built at H160), 0.5 Å into the GaN from interface 1: Ga137, 0.0 Å from the defect's centre, with bonds to three N and one Si", "note": "With the defect in charge −1, the defect has rebonded, and left the site at which it was built.", "HSE06": -0.43, "r²SCAN": -0.46, "PBEsol": -0.41}, {"member": "a dangling bond on N, backed by three Ga (built at H162), 0.8 Å into the GaN from interface 2: Ga29, 1.8 Å from the defect's centre, with bonds to four N", "HSE06": -1.02, "r²SCAN": -0.99, "PBEsol": -0.93}], "agreement": {"margin": 0.1, "all methods": {"on_each_member's_sign": {"agree": 2, "disagree": 0}, "on_each_pair's_order": {"agree": 1, "disagree": 0}}, "r²SCAN against HSE06": {"on_each_member's_sign": {"agree": 2, "disagree": 0}, "on_each_pair's_order": {"agree": 1, "disagree": 0}, "mean_difference": 0.0, "mean_absolute_difference_as_percent_of_the_mean_size": 4.1, "mean_absolute_difference_in_changes_between_members_as_percent_of_their_mean_size": 10.2}, "PBEsol against HSE06": {"on_each_member's_sign": {"agree": 2, "disagree": 0}, "on_each_pair's_order": {"agree": 1, "disagree": 0}, "mean_difference": 0.055, "mean_absolute_difference_as_percent_of_the_mean_size": 7.6, "mean_absolute_difference_in_changes_between_members_as_percent_of_their_mean_size": 11.9}}}, {"quantity": "the change that the defect makes in an atom's N 1s binding energy, in eV, with the defect in charge −1", "methods_and_checks": ["XPS binding energies by ΔSCF in VASP 6.6.1, with plane waves to 420 eV and PAW potentials, in the screened hybrid HSE06, the meta-GGA r²SCAN and the GGA PBEsol, each self-consistent. A binding energy is the total energy with one core electron taken from one atom, less the ground state's, with the atoms held. The valence electrons relax about the hole. The hole is spherical and has no spin, and the other core electrons are frozen, so there are no multiplets, spin–orbit splittings, satellites or widths. The structures were relaxed beforehand in our DFT code's HSE06. The runs have the one k-point (¼, ¼, ¼). The electron leaves the cell, and the hole's periodic images are removed by this study's own solution of Komsa and Pasquarello's model, with the layers' calculated optical permittivities. That leaves a lone hole at its nearest interface, with the thick layer on each side going on for ever, and with any layer of under 8.5 Å between them as it is. No layer has free carriers. The defect has the lowest form that a search found near its site, from starts that were built by rule or proposed by learned potentials. It's named as it was built, and its bonds show what it became. Only a few of the added and near atoms have a hole. Most near ones were picked for a bond to an added atom or for the largest change of their potential in our DFT code, so they aren't typical. Each charge has the spin that a search for lower electronic states found in our DFT code, and keeps it with the hole. Of the charges that stayed at the defect, those given are up to three that HSE06 has lowest as the Fermi level crosses the gap of GaN, with the one at its top, and the neutral one of a bare O vacancy. None under −4 was tried, and those over +4 only for some impurities and added protons. The defect's own images are removed by that model too, with static permittivities, and its cell is lined up with the clean stack at the far atoms. Each binding energy is calculated as a difference from the same line in a gas, and put on an absolute scale by the measured N 1s at 405.56 eV in NH₃ (as given in Huang, J. Chem. Theory Comput., 20, 7990, 2024). A shift uses no measured value. The valence edge of GaN is its bulk's, at the layer's middle in the clean stack, in each functional's own bands, and a crystal's includes spin–orbit coupling. Its distance from this cell's last filled level is our DFT code's, with r²SCAN's for PBEsol. A measurement from the Fermi level is higher by that level's height over the edge. Against measurements, this study's HSE06 values (r²SCAN's at metals) were off on average by 0.32 eV (28.4%) in 55 shifts of atoms at interfaces or defects (with the right sign in 50 of the 51 of 0.3 eV or more), 0.33 eV (12.1%) in 16 shifts between layers (with the right sign in 16 of the 16 of 0.3 eV or more) and 0.42 eV (42% of a typical shift of 1 eV) in 38 lines counted from another element's or from a metal's Fermi level. Our marks are 25% with nine right signs in ten for each of the first two groups, and 0.5 eV for the third. By those, the first misses. Without GeO₂'s values, whose miss led us to change Ge's PAW file, the first group was 0.29 eV (26.6%) off, and the first misses. 49 more measured values have no calculated one. A measured peak's assignment to a bonding is itself often inferred, and some were measured on another shell, as Ga's and Ge's 3d. As a test of the frozen core, HSE06's shifts between gas molecules were set against all-electron ΔSCF in PySCF: N 1s was, on average over 5 shifts, 0.07 eV (2%) off. Each value is one atom's, in one small model, and atoms of one bonding differ by a few tenths of an eV in a glass. The core is frozen but for the hole."], "members": [{"member": "a dangling bond on Ga, backed by three N (built at H160), 0.5 Å into the GaN from interface 1: N157, 3.4 Å from the defect's centre, with bonds to two Si, one Ga and one H", "note": "With the defect in charge −1, the defect has rebonded, and left the site at which it was built.", "HSE06": -1.11, "r²SCAN": -1.06, "PBEsol": -0.99}, {"member": "a dangling bond on N, backed by three Ga (built at H162), 0.8 Å into the GaN from interface 2: N15, 0.0 Å from the defect's centre, with bonds to three Ga", "HSE06": -2.67, "r²SCAN": -2.6, "PBEsol": -2.43}, {"member": "a dangling bond on N, backed by two Si (built at H170), 3.2 Å into the amorphous Si₃N₄ from interface 1: N169, 0.0 Å from the defect's centre, with bonds to three Si", "note": "With the defect in charge −1, the defect has rebonded, and left the site at which it was built.", "HSE06": -0.97, "r²SCAN": -0.99, "PBEsol": -0.88}, {"member": "a dangling bond on N, backed by two Si (built at H170), 3.2 Å into the amorphous Si₃N₄ from interface 1: N264, 2.8 Å from the defect's centre, with bonds to three Si", "note": "With the defect in charge −1, the defect has rebonded, and left the site at which it was built.", "HSE06": -0.3, "r²SCAN": -0.29, "PBEsol": -0.28}, {"member": "a dangling bond on N, backed by two Si and one Ga (built at H152), 1.1 Å into the amorphous Si₃N₄ from interface 1: N151, 0.0 Å from the defect's centre, with bonds to two Si and one Ga", "HSE06": -2.32, "r²SCAN": -2.29, "PBEsol": -2.13}, {"member": "a dangling bond on N, backed by two Si and one Ga (built at H152), 1.1 Å into the amorphous Si₃N₄ from interface 1: N185, 2.8 Å from the defect's centre, with bonds to two Si and one H", "HSE06": -0.82, "r²SCAN": -0.8, "PBEsol": -0.76}, {"member": "a dangling bond on N, backed by two Si and one Ga (built at H154), 1.2 Å into the amorphous Si₃N₄ from interface 1: N153, 0.0 Å from the defect's centre, with bonds to two Si and one Ga", "HSE06": -2.54, "r²SCAN": -2.51, "PBEsol": -2.32}, {"member": "a dangling bond on N, backed by two Si and one Ga (built at H154), 1.2 Å into the amorphous Si₃N₄ from interface 1: N290, 2.7 Å from the defect's centre, with bonds to two Si and one Ga", "HSE06": -0.76, "r²SCAN": -0.75, "PBEsol": -0.7}, {"member": "a dangling bond on Si, backed by three N (built at H166), 5.2 Å into the amorphous Si₃N₄ from interface 2: N252, 1.9 Å from the defect's centre, with bonds to three Si", "HSE06": -1.37, "r²SCAN": -1.35, "PBEsol": -1.25}], "agreement": {"margin": 0.1, "all methods": {"on_each_member's_sign": {"agree": 9, "disagree": 0}, "on_each_pair's_order": {"agree": 33, "disagree": 0, "too_close_to_tell": 3}}, "r²SCAN against HSE06": {"on_each_member's_sign": {"agree": 9, "disagree": 0}, "on_each_pair's_order": {"agree": 33, "disagree": 0, "too_close_to_tell": 3}, "mean_difference": 0.0244, "mean_absolute_difference_as_percent_of_the_mean_size": 2.0, "mean_absolute_difference_in_changes_between_members_as_percent_of_their_mean_size": 2.9}, "PBEsol against HSE06": {"on_each_member's_sign": {"agree": 9, "disagree": 0}, "on_each_pair's_order": {"agree": 35, "disagree": 0, "too_close_to_tell": 1}, "mean_difference": 0.124, "mean_absolute_difference_as_percent_of_the_mean_size": 8.7, "mean_absolute_difference_in_changes_between_members_as_percent_of_their_mean_size": 9.1}}}, {"quantity": "the change that the defect makes in an atom's Si 2p binding energy, in eV, with the defect in charge −1", "methods_and_checks": ["XPS binding energies by ΔSCF in VASP 6.6.1, with plane waves to 420 eV and PAW potentials, in the screened hybrid HSE06, the meta-GGA r²SCAN and the GGA PBEsol, each self-consistent. A binding energy is the total energy with one core electron taken from one atom, less the ground state's, with the atoms held. The valence electrons relax about the hole. The hole is spherical and has no spin, and the other core electrons are frozen, so there are no multiplets, spin–orbit splittings, satellites or widths. The structures were relaxed beforehand in our DFT code's HSE06. The runs have the one k-point (¼, ¼, ¼). The electron leaves the cell, and the hole's periodic images are removed by this study's own solution of Komsa and Pasquarello's model, with the layers' calculated optical permittivities. That leaves a lone hole at its nearest interface, with the thick layer on each side going on for ever, and with any layer of under 8.5 Å between them as it is. No layer has free carriers. The defect has the lowest form that a search found near its site, from starts that were built by rule or proposed by learned potentials. It's named as it was built, and its bonds show what it became. Only a few of the added and near atoms have a hole. Most near ones were picked for a bond to an added atom or for the largest change of their potential in our DFT code, so they aren't typical. Each charge has the spin that a search for lower electronic states found in our DFT code, and keeps it with the hole. Of the charges that stayed at the defect, those given are up to three that HSE06 has lowest as the Fermi level crosses the gap of GaN, with the one at its top, and the neutral one of a bare O vacancy. None under −4 was tried, and those over +4 only for some impurities and added protons. The defect's own images are removed by that model too, with static permittivities, and its cell is lined up with the clean stack at the far atoms. Each binding energy is calculated as a difference from the same line in a gas, and put on an absolute scale by the measured Si 2p at 107.3 eV in SiH₄ (as given in Ozaki, arXiv:1607.05544, 2016). A shift uses no measured value. The valence edge of GaN is its bulk's, at the layer's middle in the clean stack, in each functional's own bands, and a crystal's includes spin–orbit coupling. Its distance from this cell's last filled level is our DFT code's, with r²SCAN's for PBEsol. A measurement from the Fermi level is higher by that level's height over the edge. Against measurements, this study's HSE06 values (r²SCAN's at metals) were off on average by 0.32 eV (28.4%) in 55 shifts of atoms at interfaces or defects (with the right sign in 50 of the 51 of 0.3 eV or more), 0.33 eV (12.1%) in 16 shifts between layers (with the right sign in 16 of the 16 of 0.3 eV or more) and 0.42 eV (42% of a typical shift of 1 eV) in 38 lines counted from another element's or from a metal's Fermi level. Our marks are 25% with nine right signs in ten for each of the first two groups, and 0.5 eV for the third. By those, the first misses. Without GeO₂'s values, whose miss led us to change Ge's PAW file, the first group was 0.29 eV (26.6%) off, and the first misses. 49 more measured values have no calculated one. A measured peak's assignment to a bonding is itself often inferred, and some were measured on another shell, as Ga's and Ge's 3d. Of the shifts in the first two groups, Si's 36 were 0.20 eV (10.8%) off. As a test of the frozen core, HSE06's shifts between gas molecules were set against all-electron ΔSCF in PySCF: Si 2p was, on average over 5 shifts, 0.26 eV (12%) too large. Each value is one atom's, in one small model, and atoms of one bonding differ by a few tenths of an eV in a glass. The core is frozen but for the hole."], "members": [{"member": "a dangling bond on Ga, backed by three N (built at H160), 0.5 Å into the GaN from interface 1: Si201, 2.5 Å from the defect's centre, with bonds to three N and one Ga", "note": "With the defect in charge −1, the defect has rebonded, and left the site at which it was built.", "HSE06": -1.47, "r²SCAN": -1.46, "PBEsol": -1.31}, {"member": "a dangling bond on N, backed by two Si (built at H170), 3.2 Å into the amorphous Si₃N₄ from interface 1: Si231, 1.8 Å from the defect's centre, with bonds to four N", "note": "With the defect in charge −1, the defect has rebonded, and left the site at which it was built.", "HSE06": -0.83, "r²SCAN": -0.8, "PBEsol": -0.77}, {"member": "a dangling bond on Si, backed by three N (built at H166), 5.2 Å into the amorphous Si₃N₄ from interface 2: Si165, 0.0 Å from the defect's centre, with bonds to three N", "HSE06": -1.85, "r²SCAN": -1.85, "PBEsol": -1.62}], "agreement": {"margin": 0.1, "all methods": {"on_each_member's_sign": {"agree": 3, "disagree": 0}, "on_each_pair's_order": {"agree": 3, "disagree": 0}}, "r²SCAN against HSE06": {"on_each_member's_sign": {"agree": 3, "disagree": 0}, "on_each_pair's_order": {"agree": 3, "disagree": 0}, "mean_difference": 0.0133, "mean_absolute_difference_as_percent_of_the_mean_size": 1.0, "mean_absolute_difference_in_changes_between_members_as_percent_of_their_mean_size": 2.9}, "PBEsol against HSE06": {"on_each_member's_sign": {"agree": 3, "disagree": 0}, "on_each_pair's_order": {"agree": 3, "disagree": 0}, "mean_difference": 0.15, "mean_absolute_difference_as_percent_of_the_mean_size": 10.8, "mean_absolute_difference_in_changes_between_members_as_percent_of_their_mean_size": 16.7}}}, {"quantity": "the change that the defect makes in an atom's Ga 2p binding energy, in eV, with the defect in charge +1", "methods_and_checks": ["XPS binding energies by ΔSCF in VASP 6.6.1, with plane waves to 420 eV and PAW potentials, in the screened hybrid HSE06, the meta-GGA r²SCAN and the GGA PBEsol, each self-consistent. A binding energy is the total energy with one core electron taken from one atom, less the ground state's, with the atoms held. The valence electrons relax about the hole. The hole is spherical and has no spin, and the other core electrons are frozen, so there are no multiplets, spin–orbit splittings, satellites or widths. The structures were relaxed beforehand in our DFT code's HSE06. The runs have the one k-point (¼, ¼, ¼). The electron leaves the cell, and the hole's periodic images are removed by this study's own solution of Komsa and Pasquarello's model, with the layers' calculated optical permittivities. That leaves a lone hole at its nearest interface, with the thick layer on each side going on for ever, and with any layer of under 8.5 Å between them as it is. No layer has free carriers. The defect has the lowest form that a search found near its site, from starts that were built by rule or proposed by learned potentials. It's named as it was built, and its bonds show what it became. Only a few of the added and near atoms have a hole. Most near ones were picked for a bond to an added atom or for the largest change of their potential in our DFT code, so they aren't typical. Each charge has the spin that a search for lower electronic states found in our DFT code, and keeps it with the hole. Of the charges that stayed at the defect, those given are up to three that HSE06 has lowest as the Fermi level crosses the gap of GaN, with the one at its top, and the neutral one of a bare O vacancy. None under −4 was tried, and those over +4 only for some impurities and added protons. The defect's own images are removed by that model too, with static permittivities, and its cell is lined up with the clean stack at the far atoms. Each binding energy is calculated as a difference from the same line in a gas. A shift uses no measured value. The valence edge of GaN is its bulk's, at the layer's middle in the clean stack, in each functional's own bands, and a crystal's includes spin–orbit coupling. Its distance from this cell's last filled level is our DFT code's, with r²SCAN's for PBEsol. A measurement from the Fermi level is higher by that level's height over the edge. Against measurements, this study's HSE06 values (r²SCAN's at metals) were off on average by 0.32 eV (28.4%) in 55 shifts of atoms at interfaces or defects (with the right sign in 50 of the 51 of 0.3 eV or more), 0.33 eV (12.1%) in 16 shifts between layers (with the right sign in 16 of the 16 of 0.3 eV or more) and 0.42 eV (42% of a typical shift of 1 eV) in 38 lines counted from another element's or from a metal's Fermi level. Our marks are 25% with nine right signs in ten for each of the first two groups, and 0.5 eV for the third. By those, the first misses. Without GeO₂'s values, whose miss led us to change Ge's PAW file, the first group was 0.29 eV (26.6%) off, and the first misses. 49 more measured values have no calculated one. A measured peak's assignment to a bonding is itself often inferred, and some were measured on another shell, as Ga's and Ge's 3d. Of the shifts in the first two groups, Ga's 6 were 0.39 eV (55%) off, too small. As a test of the frozen core, HSE06's shifts between gas molecules were set against all-electron ΔSCF in PySCF: Ga 2p was, on average over 2 shifts, 0.08 eV (5%) too large. Each value is one atom's, in one small model, and atoms of one bonding differ by a few tenths of an eV in a glass. The core is frozen but for the hole."], "members": [{"member": "a dangling bond on Ga, backed by three N (built at H160), 1.1 Å into the GaN from interface 1: Ga137, 0.0 Å from the defect's centre, with bonds to three N", "HSE06": 1.41, "r²SCAN": 1.3, "PBEsol": 1.23}, {"member": "a dangling bond on Si, backed by three N (built at H168), 0.6 Å into the amorphous Si₃N₄ from interface 2: Ga20, 2.5 Å from the defect's centre, with bonds to four N", "HSE06": 0.92, "r²SCAN": 0.89, "PBEsol": 0.84}], "agreement": {"margin": 0.1, "all methods": {"on_each_member's_sign": {"agree": 2, "disagree": 0}, "on_each_pair's_order": {"agree": 1, "disagree": 0}}, "r²SCAN against HSE06": {"on_each_member's_sign": {"agree": 2, "disagree": 0}, "on_each_pair's_order": {"agree": 1, "disagree": 0}, "mean_difference": -0.07, "mean_absolute_difference_as_percent_of_the_mean_size": 6.0, "mean_absolute_difference_in_changes_between_members_as_percent_of_their_mean_size": 16.3}, "PBEsol against HSE06": {"on_each_member's_sign": {"agree": 2, "disagree": 0}, "on_each_pair's_order": {"agree": 1, "disagree": 0}, "mean_difference": -0.13, "mean_absolute_difference_as_percent_of_the_mean_size": 11.2, "mean_absolute_difference_in_changes_between_members_as_percent_of_their_mean_size": 20.4}}}, {"quantity": "the change that the defect makes in an atom's N 1s binding energy, in eV, with the defect in charge +1", "methods_and_checks": ["XPS binding energies by ΔSCF in VASP 6.6.1, with plane waves to 420 eV and PAW potentials, in the screened hybrid HSE06, the meta-GGA r²SCAN and the GGA PBEsol, each self-consistent. A binding energy is the total energy with one core electron taken from one atom, less the ground state's, with the atoms held. The valence electrons relax about the hole. The hole is spherical and has no spin, and the other core electrons are frozen, so there are no multiplets, spin–orbit splittings, satellites or widths. The structures were relaxed beforehand in our DFT code's HSE06. The runs have the one k-point (¼, ¼, ¼). The electron leaves the cell, and the hole's periodic images are removed by this study's own solution of Komsa and Pasquarello's model, with the layers' calculated optical permittivities. That leaves a lone hole at its nearest interface, with the thick layer on each side going on for ever, and with any layer of under 8.5 Å between them as it is. No layer has free carriers. The defect has the lowest form that a search found near its site, from starts that were built by rule or proposed by learned potentials. It's named as it was built, and its bonds show what it became. Only a few of the added and near atoms have a hole. Most near ones were picked for a bond to an added atom or for the largest change of their potential in our DFT code, so they aren't typical. Each charge has the spin that a search for lower electronic states found in our DFT code, and keeps it with the hole. Of the charges that stayed at the defect, those given are up to three that HSE06 has lowest as the Fermi level crosses the gap of GaN, with the one at its top, and the neutral one of a bare O vacancy. None under −4 was tried, and those over +4 only for some impurities and added protons. The defect's own images are removed by that model too, with static permittivities, and its cell is lined up with the clean stack at the far atoms. Each binding energy is calculated as a difference from the same line in a gas, and put on an absolute scale by the measured N 1s at 405.56 eV in NH₃ (as given in Huang, J. Chem. Theory Comput., 20, 7990, 2024). A shift uses no measured value. The valence edge of GaN is its bulk's, at the layer's middle in the clean stack, in each functional's own bands, and a crystal's includes spin–orbit coupling. Its distance from this cell's last filled level is our DFT code's, with r²SCAN's for PBEsol. A measurement from the Fermi level is higher by that level's height over the edge. Against measurements, this study's HSE06 values (r²SCAN's at metals) were off on average by 0.32 eV (28.4%) in 55 shifts of atoms at interfaces or defects (with the right sign in 50 of the 51 of 0.3 eV or more), 0.33 eV (12.1%) in 16 shifts between layers (with the right sign in 16 of the 16 of 0.3 eV or more) and 0.42 eV (42% of a typical shift of 1 eV) in 38 lines counted from another element's or from a metal's Fermi level. Our marks are 25% with nine right signs in ten for each of the first two groups, and 0.5 eV for the third. By those, the first misses. Without GeO₂'s values, whose miss led us to change Ge's PAW file, the first group was 0.29 eV (26.6%) off, and the first misses. 49 more measured values have no calculated one. A measured peak's assignment to a bonding is itself often inferred, and some were measured on another shell, as Ga's and Ge's 3d. As a test of the frozen core, HSE06's shifts between gas molecules were set against all-electron ΔSCF in PySCF: N 1s was, on average over 5 shifts, 0.07 eV (2%) off. Each value is one atom's, in one small model, and atoms of one bonding differ by a few tenths of an eV in a glass. The core is frozen but for the hole."], "members": [{"member": "a dangling bond on Ga, backed by three N (built at H160), 1.1 Å into the GaN from interface 1: N157, 4.0 Å from the defect's centre, with bonds to two Si, one Ga and one H", "HSE06": 0.49, "r²SCAN": 0.47, "PBEsol": 0.44}, {"member": "a dangling bond on N, backed by two Si (built at H170), 3.6 Å into the amorphous Si₃N₄ from interface 1: N169, 0.0 Å from the defect's centre, with bonds to two Si and one N", "HSE06": 1.31, "r²SCAN": 1.12, "PBEsol": 1.09}, {"member": "a dangling bond on N, backed by two Si (built at H170), 3.6 Å into the amorphous Si₃N₄ from interface 1: N264, 1.6 Å from the defect's centre, with bonds to three Si and one N", "HSE06": 2.85, "r²SCAN": 2.69, "PBEsol": 2.57}, {"member": "a dangling bond on N, backed by two Si and one Ga (built at H152), 1.4 Å into the amorphous Si₃N₄ from interface 1: N151, 0.0 Å from the defect's centre, with bonds to two Si, one Ga and one N", "HSE06": 1.94, "r²SCAN": 1.82, "PBEsol": 1.77}, {"member": "a dangling bond on N, backed by two Si and one Ga (built at H152), 1.4 Å into the amorphous Si₃N₄ from interface 1: N185, 1.5 Å from the defect's centre, with bonds to two Si, one H and one N", "HSE06": 3.3, "r²SCAN": 3.17, "PBEsol": 3.03}, {"member": "a dangling bond on Si, backed by three N (built at H166), 4.9 Å into the amorphous Si₃N₄ from interface 2: N252, 1.7 Å from the defect's centre, with bonds to three Si", "HSE06": 1.22, "r²SCAN": 1.14, "PBEsol": 1.04}, {"member": "a dangling bond on Si, backed by three N (built at H168), 0.6 Å into the amorphous Si₃N₄ from interface 2: N7, 1.9 Å from the defect's centre, with bonds to three Ga and one Si", "HSE06": 1.84, "r²SCAN": 1.76, "PBEsol": 1.66}], "agreement": {"margin": 0.1, "all methods": {"on_each_member's_sign": {"agree": 7, "disagree": 0}, "on_each_pair's_order": {"agree": 19, "disagree": 0, "too_close_to_tell": 2}}, "r²SCAN against HSE06": {"on_each_member's_sign": {"agree": 7, "disagree": 0}, "on_each_pair's_order": {"agree": 19, "disagree": 0, "too_close_to_tell": 2}, "mean_difference": -0.111, "mean_absolute_difference_as_percent_of_the_mean_size": 6.0, "mean_absolute_difference_in_changes_between_members_as_percent_of_their_mean_size": 5.8}, "PBEsol against HSE06": {"on_each_member's_sign": {"agree": 7, "disagree": 0}, "on_each_pair's_order": {"agree": 19, "disagree": 0, "too_close_to_tell": 2}, "mean_difference": -0.193, "mean_absolute_difference_as_percent_of_the_mean_size": 10.4, "mean_absolute_difference_in_changes_between_members_as_percent_of_their_mean_size": 7.5}}}, {"quantity": "the change that the defect makes in an atom's Si 2p binding energy, in eV, with the defect in charge +1", "methods_and_checks": ["XPS binding energies by ΔSCF in VASP 6.6.1, with plane waves to 420 eV and PAW potentials, in the screened hybrid HSE06, the meta-GGA r²SCAN and the GGA PBEsol, each self-consistent. A binding energy is the total energy with one core electron taken from one atom, less the ground state's, with the atoms held. The valence electrons relax about the hole. The hole is spherical and has no spin, and the other core electrons are frozen, so there are no multiplets, spin–orbit splittings, satellites or widths. The structures were relaxed beforehand in our DFT code's HSE06. The runs have the one k-point (¼, ¼, ¼). The electron leaves the cell, and the hole's periodic images are removed by this study's own solution of Komsa and Pasquarello's model, with the layers' calculated optical permittivities. That leaves a lone hole at its nearest interface, with the thick layer on each side going on for ever, and with any layer of under 8.5 Å between them as it is. No layer has free carriers. The defect has the lowest form that a search found near its site, from starts that were built by rule or proposed by learned potentials. It's named as it was built, and its bonds show what it became. Only a few of the added and near atoms have a hole. Most near ones were picked for a bond to an added atom or for the largest change of their potential in our DFT code, so they aren't typical. Each charge has the spin that a search for lower electronic states found in our DFT code, and keeps it with the hole. Of the charges that stayed at the defect, those given are up to three that HSE06 has lowest as the Fermi level crosses the gap of GaN, with the one at its top, and the neutral one of a bare O vacancy. None under −4 was tried, and those over +4 only for some impurities and added protons. The defect's own images are removed by that model too, with static permittivities, and its cell is lined up with the clean stack at the far atoms. Each binding energy is calculated as a difference from the same line in a gas, and put on an absolute scale by the measured Si 2p at 107.3 eV in SiH₄ (as given in Ozaki, arXiv:1607.05544, 2016). A shift uses no measured value. The valence edge of GaN is its bulk's, at the layer's middle in the clean stack, in each functional's own bands, and a crystal's includes spin–orbit coupling. Its distance from this cell's last filled level is our DFT code's, with r²SCAN's for PBEsol. A measurement from the Fermi level is higher by that level's height over the edge. Against measurements, this study's HSE06 values (r²SCAN's at metals) were off on average by 0.32 eV (28.4%) in 55 shifts of atoms at interfaces or defects (with the right sign in 50 of the 51 of 0.3 eV or more), 0.33 eV (12.1%) in 16 shifts between layers (with the right sign in 16 of the 16 of 0.3 eV or more) and 0.42 eV (42% of a typical shift of 1 eV) in 38 lines counted from another element's or from a metal's Fermi level. Our marks are 25% with nine right signs in ten for each of the first two groups, and 0.5 eV for the third. By those, the first misses. Without GeO₂'s values, whose miss led us to change Ge's PAW file, the first group was 0.29 eV (26.6%) off, and the first misses. 49 more measured values have no calculated one. A measured peak's assignment to a bonding is itself often inferred, and some were measured on another shell, as Ga's and Ge's 3d. Of the shifts in the first two groups, Si's 36 were 0.20 eV (10.8%) off. As a test of the frozen core, HSE06's shifts between gas molecules were set against all-electron ΔSCF in PySCF: Si 2p was, on average over 5 shifts, 0.26 eV (12%) too large. Each value is one atom's, in one small model, and atoms of one bonding differ by a few tenths of an eV in a glass. The core is frozen but for the hole."], "members": [{"member": "a dangling bond on Ga, backed by three N (built at H160), 1.1 Å into the GaN from interface 1: Si201, 4.0 Å from the defect's centre, with bonds to four N", "HSE06": 0.33, "r²SCAN": 0.34, "PBEsol": 0.33}, {"member": "a dangling bond on N, backed by two Si (built at H170), 3.6 Å into the amorphous Si₃N₄ from interface 1: Si231, 3.1 Å from the defect's centre, with bonds to four N", "HSE06": 0.4, "r²SCAN": 0.38, "PBEsol": 0.35}, {"member": "a dangling bond on Si, backed by three N (built at H168), 0.6 Å into the amorphous Si₃N₄ from interface 2: Si167, 0.0 Å from the defect's centre, with bonds to four N", "HSE06": 1.01, "r²SCAN": 0.97, "PBEsol": 0.94}], "agreement": {"margin": 0.1, "all methods": {"on_each_member's_sign": {"agree": 3, "disagree": 0}, "on_each_pair's_order": {"agree": 2, "disagree": 0, "too_close_to_tell": 1}}, "r²SCAN against HSE06": {"on_each_member's_sign": {"agree": 3, "disagree": 0}, "on_each_pair's_order": {"agree": 2, "disagree": 0, "too_close_to_tell": 1}, "mean_difference": -0.0167, "mean_absolute_difference_as_percent_of_the_mean_size": 4.0, "mean_absolute_difference_in_changes_between_members_as_percent_of_their_mean_size": 7.4}, "PBEsol against HSE06": {"on_each_member's_sign": {"agree": 3, "disagree": 0}, "on_each_pair's_order": {"agree": 2, "disagree": 0, "too_close_to_tell": 1}, "mean_difference": -0.04, "mean_absolute_difference_as_percent_of_the_mean_size": 6.9, "mean_absolute_difference_in_changes_between_members_as_percent_of_their_mean_size": 10.3}}}, {"quantity": "the change that the defect makes in an atom's Ga 2p binding energy, in eV, with the defect in charge 0", "methods_and_checks": ["XPS binding energies by ΔSCF in VASP 6.6.1, with plane waves to 420 eV and PAW potentials, in the screened hybrid HSE06, the meta-GGA r²SCAN and the GGA PBEsol, each self-consistent. A binding energy is the total energy with one core electron taken from one atom, less the ground state's, with the atoms held. The valence electrons relax about the hole. The hole is spherical and has no spin, and the other core electrons are frozen, so there are no multiplets, spin–orbit splittings, satellites or widths. The structures were relaxed beforehand in our DFT code's HSE06. The runs have the one k-point (¼, ¼, ¼). The electron leaves the cell, and the hole's periodic images are removed by this study's own solution of Komsa and Pasquarello's model, with the layers' calculated optical permittivities. That leaves a lone hole at its nearest interface, with the thick layer on each side going on for ever, and with any layer of under 8.5 Å between them as it is. No layer has free carriers. The defect has the lowest form that a search found near its site, from starts that were built by rule or proposed by learned potentials. It's named as it was built, and its bonds show what it became. Only a few of the added and near atoms have a hole. Most near ones were picked for a bond to an added atom or for the largest change of their potential in our DFT code, so they aren't typical. Each charge has the spin that a search for lower electronic states found in our DFT code, and keeps it with the hole. Of the charges that stayed at the defect, those given are up to three that HSE06 has lowest as the Fermi level crosses the gap of GaN, with the one at its top, and the neutral one of a bare O vacancy. None under −4 was tried, and those over +4 only for some impurities and added protons. The defect's own images are removed by that model too, with static permittivities, and its cell is lined up with the clean stack at the far atoms. Each binding energy is calculated as a difference from the same line in a gas. A shift uses no measured value. The valence edge of GaN is its bulk's, at the layer's middle in the clean stack, in each functional's own bands, and a crystal's includes spin–orbit coupling. Its distance from this cell's last filled level is our DFT code's, with r²SCAN's for PBEsol. A measurement from the Fermi level is higher by that level's height over the edge. Against measurements, this study's HSE06 values (r²SCAN's at metals) were off on average by 0.32 eV (28.4%) in 55 shifts of atoms at interfaces or defects (with the right sign in 50 of the 51 of 0.3 eV or more), 0.33 eV (12.1%) in 16 shifts between layers (with the right sign in 16 of the 16 of 0.3 eV or more) and 0.42 eV (42% of a typical shift of 1 eV) in 38 lines counted from another element's or from a metal's Fermi level. Our marks are 25% with nine right signs in ten for each of the first two groups, and 0.5 eV for the third. By those, the first misses. Without GeO₂'s values, whose miss led us to change Ge's PAW file, the first group was 0.29 eV (26.6%) off, and the first misses. 49 more measured values have no calculated one. A measured peak's assignment to a bonding is itself often inferred, and some were measured on another shell, as Ga's and Ge's 3d. Of the shifts in the first two groups, Ga's 6 were 0.39 eV (55%) off, too small. As a test of the frozen core, HSE06's shifts between gas molecules were set against all-electron ΔSCF in PySCF: Ga 2p was, on average over 2 shifts, 0.08 eV (5%) too large. Each value is one atom's, in one small model, and atoms of one bonding differ by a few tenths of an eV in a glass. The core is frozen but for the hole."], "members": [{"member": "a dangling bond on N, backed by three Ga (built at H162), 1.0 Å into the GaN from interface 2: Ga29, 1.9 Å from the defect's centre, with bonds to four N", "HSE06": -0.1}, {"member": "a dangling bond on Si, backed by three N (built at H168), 1.0 Å into the amorphous Si₃N₄ from interface 2: Ga20, 3.0 Å from the defect's centre, with bonds to four N", "HSE06": -0.01, "r²SCAN": -0.02, "PBEsol": -0.02}]}, {"quantity": "the change that the defect makes in an atom's N 1s binding energy, in eV, with the defect in charge 0", "methods_and_checks": ["XPS binding energies by ΔSCF in VASP 6.6.1, with plane waves to 420 eV and PAW potentials, in the screened hybrid HSE06, the meta-GGA r²SCAN and the GGA PBEsol, each self-consistent. A binding energy is the total energy with one core electron taken from one atom, less the ground state's, with the atoms held. The valence electrons relax about the hole. The hole is spherical and has no spin, and the other core electrons are frozen, so there are no multiplets, spin–orbit splittings, satellites or widths. The structures were relaxed beforehand in our DFT code's HSE06. The runs have the one k-point (¼, ¼, ¼). The electron leaves the cell, and the hole's periodic images are removed by this study's own solution of Komsa and Pasquarello's model, with the layers' calculated optical permittivities. That leaves a lone hole at its nearest interface, with the thick layer on each side going on for ever, and with any layer of under 8.5 Å between them as it is. No layer has free carriers. The defect has the lowest form that a search found near its site, from starts that were built by rule or proposed by learned potentials. It's named as it was built, and its bonds show what it became. Only a few of the added and near atoms have a hole. Most near ones were picked for a bond to an added atom or for the largest change of their potential in our DFT code, so they aren't typical. Each charge has the spin that a search for lower electronic states found in our DFT code, and keeps it with the hole. Of the charges that stayed at the defect, those given are up to three that HSE06 has lowest as the Fermi level crosses the gap of GaN, with the one at its top, and the neutral one of a bare O vacancy. None under −4 was tried, and those over +4 only for some impurities and added protons. The defect's own images are removed by that model too, with static permittivities, and its cell is lined up with the clean stack at the far atoms. Each binding energy is calculated as a difference from the same line in a gas, and put on an absolute scale by the measured N 1s at 405.56 eV in NH₃ (as given in Huang, J. Chem. Theory Comput., 20, 7990, 2024). A shift uses no measured value. The valence edge of GaN is its bulk's, at the layer's middle in the clean stack, in each functional's own bands, and a crystal's includes spin–orbit coupling. Its distance from this cell's last filled level is our DFT code's, with r²SCAN's for PBEsol. A measurement from the Fermi level is higher by that level's height over the edge. Against measurements, this study's HSE06 values (r²SCAN's at metals) were off on average by 0.32 eV (28.4%) in 55 shifts of atoms at interfaces or defects (with the right sign in 50 of the 51 of 0.3 eV or more), 0.33 eV (12.1%) in 16 shifts between layers (with the right sign in 16 of the 16 of 0.3 eV or more) and 0.42 eV (42% of a typical shift of 1 eV) in 38 lines counted from another element's or from a metal's Fermi level. Our marks are 25% with nine right signs in ten for each of the first two groups, and 0.5 eV for the third. By those, the first misses. Without GeO₂'s values, whose miss led us to change Ge's PAW file, the first group was 0.29 eV (26.6%) off, and the first misses. 49 more measured values have no calculated one. A measured peak's assignment to a bonding is itself often inferred, and some were measured on another shell, as Ga's and Ge's 3d. As a test of the frozen core, HSE06's shifts between gas molecules were set against all-electron ΔSCF in PySCF: N 1s was, on average over 5 shifts, 0.07 eV (2%) off. Each value is one atom's, in one small model, and atoms of one bonding differ by a few tenths of an eV in a glass. The core is frozen but for the hole."], "members": [{"member": "a dangling bond on N, backed by two Si (built at H170), 3.3 Å into the amorphous Si₃N₄ from interface 1: N264, 2.6 Å from the defect's centre, with bonds to three Si", "HSE06": -0.05}, {"member": "a dangling bond on N, backed by two Si and one Ga (built at H152), 1.1 Å into the amorphous Si₃N₄ from interface 1: N185, 2.5 Å from the defect's centre, with bonds to two Si and one H", "HSE06": -0.15}, {"member": "a dangling bond on Si, backed by three N (built at H166), 5.1 Å into the amorphous Si₃N₄ from interface 2: N252, 1.8 Å from the defect's centre, with bonds to three Si", "HSE06": -0.05, "r²SCAN": -0.07, "PBEsol": -0.06}, {"member": "a dangling bond on Si, backed by three N (built at H168), 1.0 Å into the amorphous Si₃N₄ from interface 2: N7, 3.6 Å from the defect's centre, with bonds to three Ga", "HSE06": 0.0, "r²SCAN": 0.0, "PBEsol": 0.0}], "agreement": {"margin": 0.1, "all methods": {"on_each_member's_sign": {"agree": 0, "disagree": 0, "too_close_to_tell": 2}, "on_each_pair's_order": {"agree": 0, "disagree": 0, "too_close_to_tell": 1}}, "r²SCAN against HSE06": {"on_each_member's_sign": {"agree": 0, "disagree": 0, "too_close_to_tell": 2}, "on_each_pair's_order": {"agree": 0, "disagree": 0, "too_close_to_tell": 1}, "mean_difference": -0.01, "mean_absolute_difference_as_percent_of_the_mean_size": null, "mean_absolute_difference_in_changes_between_members_as_percent_of_their_mean_size": null}, "PBEsol against HSE06": {"on_each_member's_sign": {"agree": 0, "disagree": 0, "too_close_to_tell": 2}, "on_each_pair's_order": {"agree": 0, "disagree": 0, "too_close_to_tell": 1}, "mean_difference": -0.005, "mean_absolute_difference_as_percent_of_the_mean_size": null, "mean_absolute_difference_in_changes_between_members_as_percent_of_their_mean_size": null}}}]}